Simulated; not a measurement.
{"formula": "Sr3DyRhO6", "space_group": "R-3c", "property": "orbital make-up of the electronic states", "method": {"name": "r²SCAN, with Löwdin's projections of the states", "program": "our DFT code", "known_error": "In our tests on 61 crystals, our DFT code and VASP agreed within 0.05 eV on a centre and 1 point on a share nine times in ten, but another choice of orbitals often changes a share by 10 to 60% of itself, and typically moves a centre by 0.1 eV, or by 0.3 for an early metal's d and 0.7 for a metal's p."}, "notes": ["Our DFT code projects the states on free atoms' orbitals, made orthogonal by Löwdin's method, and our own script averages over energy, so counts and shares are approximate.", "A shell's centre is the mean energy of the middle 80% of its filled states, over all its element's atoms, and its marks are the means around their 10% and 90% points. Its count includes its share of the bonds, so a formally empty shell has one too.", "What a shell has below the lowest energy that is counted, as in the 2s bands of N, O and F, is left out, so its count can be short.", "Energies are from the valence-band top, and states are counted down to −12 eV. A shell may have gaps between its marks, so its centre is a mean and needn't be a level. Weight in a distant band can pull a mark far out, and the centre too.", "The shares of the highest filled and the lowest empty state are means over any states that are degenerate with them. Those within 0.3 eV can differ, since a flatter band nearby can outweigh that state.", "The rest of the states lies in shells that aren't named, such as most elements' outer s, or in no orbital, as between the atoms. Most metals' empty p shells aren't projected on, so their neighbours' counts and shares take in part of that weight.", "The empty d shell of Sr is projected on for the shares, and not for the counts.", "The d shells of Sr and Dy are wide enough to take in part of the neighbours' states, so their weight in the filled states can be too high.", "The remaining notes are on the crystal's structure and ground state.", "Dy is calculated as trivalent, with its 4f electrons held in the core, so their moment and levels are left out. Its PAW file is pslibrary's, regenerated with an added f projector that was set by agreement with VASP.", "The gap in r²SCAN is usually too narrow, but the 4f levels that are left out, above all Pr's and Tb's, can really lie inside a wide gap, and make the real one narrower still."], "structure": {"cell": {"a": 9.777, "c": 11.318}, "sites": [["Sr", "18e", 0.3695, 0, 0.25], ["Dy", "6a", 0, 0, 0.25], ["Rh", "6b", 0, 0, 0], ["O", "36f", 0.0224, 0.1789, 0.3876]], "relaxed_in": "r²SCAN", "starting_structure": "a calculated one from the Materials Project"}, "values": {"filled_shells": {"Dy 5d": {"electrons_per_atom": 1.3, "centre_eV": -3.43, "lower_mark_eV": -4.9, "upper_mark_eV": -1.6}, "Rh 4d": {"electrons_per_atom": 7.3, "centre_eV": -2.39, "lower_mark_eV": -4.8, "upper_mark_eV": -0.1}, "O 2p": {"electrons_per_atom": 5.1, "centre_eV": -2.93, "lower_mark_eV": -4.6, "upper_mark_eV": -1.3}}, "shares_within_0.3_eV_of_the_valence_band_top_percent": {"Rh 4d": 59, "O 2p": 36, "Sr 4d": 2, "Dy 5d": 1, "the rest": 2}, "shares_within_0.3_eV_of_the_conduction_band_bottom_percent": {"Rh 4d": 53, "O 2p": 32, "Sr 4d": 6, "Dy 5d": 1, "the rest": 8}, "shares_of_the_highest_filled_state_percent": {"Rh 4d": 57, "O 2p": 39, "Sr 4d": 2, "the rest": 2}, "shares_of_the_lowest_empty_state_percent": {"Rh 4d": 51, "O 2p": 27, "Sr 4d": 10, "Dy 5d": 4, "the rest": 8}}, "ground_state": {"method": "r²SCAN", "program": "our DFT code", "energy_above_hull_meV_per_atom": 0, "magnetic_order_without_4f_moments": "none"}, "run_times": {"this_property": ["Our DFT code, r²SCAN single point with density of states, 2 runs (22 atoms, 4×4×4 k-mesh, 8×8×8 k-mesh for the density of states): 22 to 23 s each on 16 vCPUs (AMD EPYC).", "Of these, the runs added for the analysis of the shells (methods run: r²SCAN) used 5.9 vCPU-minutes.", "Of these, the runs added for the analysis of the band edges (methods run: r²SCAN) used 6.1 vCPU-minutes.", "A calculation may also rest on runs that weren't added for it."]}}